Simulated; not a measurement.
{"formula": "Sr2Si2Se5", "space_group": "P2_1/c", "property": "point defect", "of": {"defect": "P on Se's site", "site": ["Se", "4e", 0.0937, 0.0845, 0.9386]}, "method": {"name": "HSE06 supercell at one k-point, with the atoms held where r²SCAN+rVV10 left them after a search in PBEsol, and corrected for its size", "program": "VASP 6.6.1, with our DFT code for the band gap and the permittivities, and pydefect 0.10.1 for the correction", "known_error": "Only two deep acceptors' levels were checked, which were 0.06 and 0.13 eV deeper than measured; it binds localised holes less deeply than our study in r²SCAN, by up to 2 eV in the widest gaps."}, "notes": ["Charges from +1 to −1 were calculated, in a supercell of 72 atoms whose images lie 12.0 Å apart. There, at one mean-value k-point, away from Γ, VASP relaxed twelve defect structures with PBEsol, and then, with r²SCAN+rVV10, the best at each charge that the defect held. A relaxation stops, often at its first step in the second functional, once it is predicted to gain under 4 meV more in the first or 8 meV in the second, and that gain is counted. One that runs out of steps may have up to 50 meV left. The size correction (after Kumagai and Oba) uses a static permittivity of 10.3 to 12.6 by axis. Of three sites it is on the one that is lowest at a charge of −1, by 0.63 and 0.89 eV in PBEsol. Its other charges were started only there, and on another site its levels may differ. Of the five sites that Se has, only three were calculated.", "Only the nearest neighbours are listed, so longer bonds may be left out.", "The remaining notes are on the crystal's structure and ground state.", "The gap in r²SCAN+rVV10 is typically 20 to 30% too narrow, by our tests."], "caution": "Some of these results are doubtful; see the notes after them.", "values": {"host_band_gap_eV": 2.85, "stable_charges": [1, -1], "transition_levels": [{"charges": "+1/-1", "above_valence_band_eV": 0.99, "below_conduction_band_eV": 1.86}]}, "structure": {"cell": {"a": 8.367, "b": 12.18, "c": 12.033, "beta": 130.97}, "sites": [["Sr", "4e", 0.0165, 0.1614, 0.4681], ["Sr", "4e", 0.4546, 0.6987, 0.521], ["Si", "4e", 0.161, 0.0507, 0.1583], ["Si", "4e", 0.49, 0.0174, 0.6911], ["Se", "4e", 0.0735, 0.2001, 0.2193], ["Se", "4e", 0.0937, 0.0845, 0.9386], ["Se", "4e", 0.2602, 0.5557, 0.9646], ["Se", "4e", 0.3311, 0.5086, 0.2872], ["Se", "4e", 0.4732, 0.7055, 0.7935]], "relaxed_in": "r²SCAN+rVV10", "starting_structure": "a guess, made by putting other elements into another crystal's structure, and relaxing or resizing it with learned potentials"}, "ground_state": {"method": "r²SCAN+rVV10", "program": "our DFT code", "energy_above_hull_meV_per_atom": 0, "magnetic_order": "none"}, "notes_on_the_results": {"notes": ["VASP then ran HSE06 on four of the defect's structures and on the perfect cell, with the atoms held. Those are the states that were stable in r²SCAN or might become so, and the hybrid hasn't tested any other charge. The valence-band top is the perfect cell's highest level, moved by r²SCAN's step from its k-point to the true top, and the gap of 2.8 eV is HSE06's by our DFT code.", "As the Fermi level rises through the gap, the defect's charge goes from +1 to −1. (+1/−1) lies 0.99 eV above the valence-band top and 1.86 eV below the conduction-band bottom. It takes more than one electron at once (negative U), and there the charge 0 lies 0.23 eV higher.", "Counting from the valence-band top, the study from r²SCAN+rVV10's energies, in the same gap, has (+1/0) at 0.85 eV; (0/−1) at 0.89 eV. That study's energy at a charge of 0 isn't plain r²SCAN's, whose self-interaction tends to spread a carrier. The trapped hole's energy is taken from its orbital, as calculated in the same structure without that carrier.", "At a charge of −1, it has 2 Si at 2.20 Å, where Se had 2 Si at 2.31 to 2.35 Å. At a charge of +1, it has 2 Si at 2.31 Å and 1 Se at 2.31 Å, where Se had 2 Si at 2.31 to 2.35 Å, and one Se atom has moved 1.5 Å towards the defect's site.", "With self-interaction taken out, the study in r²SCAN traps a hole 0.89 eV from the valence-band top, at a charge of 0. Methods can differ by half an eV or more on such a carrier, even on one structure.", "HSE06 often makes so wide a gap too narrow, by a few tenths of an eV or, in the widest, by over 2 eV, so levels may lie further from one edge or both than is given, and one just inside the true gap may be missed."]}, "run_times": {"this_property": ["Our DFT code, r²SCAN single point (36 atoms, 12 k-points): 27 s on 4 vCPUs (AMD EPYC).", "Our DFT code, r²SCAN single point (36 atoms, 54 k-points): 24 s on 16 vCPUs (AMD EPYC).", "Our DFT code, r²SCAN single point with band energies, 4 runs (36 atoms): from 17 s (12 k-points, bands at 15 k-points) to 50 s (12 k-points, bands at 55 k-points) on 16 vCPUs, summing to 2.3 min.", "Our DFT code, HSE06 single point with band energies (36 atoms, 8 k-points, bands at 6 k-points): 12 min on 32 vCPUs (Intel Xeon).", "Our DFT code, r²SCAN DFPT Γ-point phonons, permittivity and Born charges with their ground state (36 atoms, 24 k-points, further k-points of its own for the field's response): 7.5 min on 16 vCPUs (Intel Xeon).", "pydefect, finite-size charge corrections, 31 runs: 2 to 3 s each on 4 vCPUs, summing to 76 s.", "Its runs, timed or not, include those on the perfect crystal, and the semilocal search for the defect's structures."]}}